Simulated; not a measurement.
{"formula": "SrRh2SiP", "space_group": "I4mm", "property": "Bader charges", "method": {"name": "r²SCAN, with Bader's analysis of the density", "program": "our DFT code", "known_error": "In our tests on over 100 crystals, our DFT code's and VASP's mean charges of an element differed by 0.01 e in the median, and by about 0.3 e at most, in perchlorates, where our DFT code's match a calculation with all the electrons."}, "notes": ["A Bader charge is not an oxidation state: in a salt it's usually smaller, and in an alloy it also counts how the atoms share the space.", "Our own script averages the atoms' charges, and gives any maximum of the density on a bond between two like atoms of a non-metal or metalloid to those atoms.", "Electrons between the atoms, as in an electride, count as an atom's unless the density has a maximum there."], "values": {"mean_charges_e": {"Sr": 1.39, "Rh": -0.62, "Si": 0.44, "P": -0.59}, "mean_basin_volumes_Å3": {"Sr": 16.9, "Rh": 18.4, "Si": 15.2, "P": 18.6}}, "structure": {"cell": {"a": 4.071, "c": 10.576}, "sites": [["Sr", "2a", 0, 0, 0], ["Rh", "4b", 0, 0.5, 0.2456], ["Si", "2a", 0, 0, 0.3614], ["P", "2a", 0, 0, 0.6275]], "relaxed_in": "r²SCAN", "starting_structure": "a calculated one from the Open Quantum Materials Database"}, "ground_state": {"method": "r²SCAN", "program": "our DFT code", "energy_above_hull_meV_per_atom": 30, "magnetic_order": "none"}, "run_times": {"this_property": ["Our DFT code, r²SCAN single point with Bader charges (5 atoms, 972 k-points): 14 s on 4 vCPUs (AMD EPYC)."]}}